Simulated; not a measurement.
{"formula": "SrCaGe", "space_group": "P-62m", "property": "Bader charges", "method": {"name": "r²SCAN, with Bader's analysis of the density", "program": "our DFT code", "known_error": "In our tests on over 100 crystals, our DFT code's and VASP's mean charges of an element differed by 0.01 e in the median, and by about 0.3 e at most, in perchlorates, where our DFT code's match a calculation with all the electrons."}, "notes": ["Sites are numbered by element in the order of the structure's list, and are given only where an element's atoms differ by 0.05 e or more.", "A Bader charge is not an oxidation state: in a salt it's usually smaller, and in an alloy it also counts how the atoms share the space.", "Our own script averages the atoms' charges, and gives any maximum of the density on a bond between two like atoms of a non-metal or metalloid to those atoms."], "caution": "The crystal's structure or ground state is in some doubt; see the notes after the results.", "structure": {"cell": {"a": 8.093, "c": 4.858}, "sites": [["Sr", "3f", 0.4183, 0, 0], ["Ca", "3g", 0.7427, 0, 0.5], ["Ge", "1a", 0, 0, 0], ["Ge", "2d", "1/3", "2/3", 0.5]], "relaxed_in": "r²SCAN", "starting_structure": "a calculated one from the Open Quantum Materials Database"}, "values": {"mean_charges_e": {"Sr": 1.29, "Ca": 1.28, "Ge": -2.57}, "charges_of_unlike_sites_e": {"Ge1": -2.66, "Ge2": -2.53}, "mean_basin_volumes_Å3": {"Sr": 22.8, "Ca": 17.0, "Ge": 52.1}}, "ground_state": {"method": "r²SCAN", "program": "our DFT code", "energy_above_hull_meV_per_atom": 42, "magnetic_order": "none"}, "notes_on_the_results": {"notes": ["The remaining notes are on the crystal's structure and ground state.", "The crystal lies 42 meV per atom above another structure of this formula, a measured one (COD 1528698) in space group Pnma.", "In r²SCAN, a gap as narrow as this crystal's is often half the real one, or less."]}, "run_times": {"this_property": ["Our DFT code, r²SCAN single point with Bader charges (9 atoms, 360 k-points): 67 s on 4 vCPUs (Intel Xeon)."]}}